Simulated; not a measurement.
{"formula": "FeNbTe2", "space_group": "P2_1/c", "property": "band gap", "method": {"name": "HSE06, without phonons or spin–orbit coupling", "program": "dft", "known_error": "In our tests HSE06 left no gap in two magnets that are measured to have one of about 1 eV or more."}, "notes": ["The calculation keeps the crystal's symmetry, so it could miss a gap that needs orbitals or charges to order, or atoms to pair.", "Spin–orbit coupling, which is left out, can open a gap in a partly filled 4d or 5d shell.", "The remaining notes are on the crystal's structure and ground state.", "r²SCAN+rVV10 can give a metal moments that are too large, or that the real one lacks, and can choose the wrong order.", "r²SCAN puts the magnetic metals Cr, Fe and Co too low in energy beside many of their compounds, so this crystal's energy above the hull may be too high."], "caution": "The crystal's structure or ground state is in some doubt; see the notes after the results.", "structure": {"cell": {"a": 7.404, "b": 6.357, "c": 8.1, "beta": 92.94}, "sites": [["Fe", "4e", 0.1066, 0.1394, 0.4933], ["Nb", "4e", 0.0216, 0.5277, 0.6913], ["Te", "4e", 0.2297, 0.7514, 0.9682], ["Te", "4e", 0.3092, 0.2394, 0.7534]], "relaxed_in": "r²SCAN+rVV10", "starting_structure": "a measured one from the Crystallography Open Database"}, "values": {"band_gap_eV": 0.0}, "ground_state": {"method": "r²SCAN+rVV10", "program": "dft", "energy_above_hull_meV_per_atom": 50, "band_gap_eV": 0.0, "band_gap_with_spin_orbit_eV": 0.0, "magnetic_order": "ferrimagnetic", "kind_of_order_is_decided_in_this_method": false}, "notes_on_the_results": {"notes": ["The valence and conduction bands overlap, by at least 0.35 eV.", "Neither spin has a gap at the Fermi level in HSE06.", "The remaining notes are on the crystal's structure and ground state.", "The magnetic order is undecided, since the lowest states are too close to rank with confidence."]}, "run_times": {"this_property": ["HSE06 single point with band energies, 2 runs (16 atoms, 54 k-points, bands at 14 k-points, spin-polarised): 15 to 21 min each on 32 vCPUs (AMD EPYC).", "PBEsol+U single point, 8 runs (16 atoms, 8 k-points, spin-polarised): 12 to 31 s each on 4 vCPUs (Intel Xeon), summing to 2.6 min.", "PBEsol+U search for the lowest filling of the orbitals (16 atoms, 8 k-points, spin-polarised, light settings): 11 min on 4 vCPUs (Intel Xeon).", "Together these used 20 vCPU-hours."]}}